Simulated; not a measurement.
{"formula": "Li6CuB4O10", "space_group": "P-1", "property": "magnetic ground state among collinear orders", "method": {"name": "r²SCAN+U (U = 3 eV on Cu)", "program": "dft", "known_error": "It can choose the wrong order, or give one to a crystal that really has none, and on three antiferromagnets of divalent Cu in our tests, r²SCAN with a U made the strongest coupling 1.3 to 1.9 times the measured one. Its competing phases and elements may have used one too. Put on one zero, their energies agreed within 0.13 meV per atom in nine of ten, but about one magnetic run in fifty ended in another state."}, "notes": ["The moments are spins alone, and a site's is that within a sphere whose radius is about 0.4 of its atom's shortest bond.", "A label such as O1 counts that element's sites, in the structure's order.", "In our tests on ten oxides and oxychlorides of divalent Cu, the gap in r²SCAN with a U missed measured ones by 0.4 eV on average, and was from 1.0 too narrow to 0.4 too wide."], "caution": "Some of these results are doubtful; see the notes after them.", "structure": {"cell": {"a": 3.283, "b": 6.672, "c": 9.247, "alpha": 78.71, "beta": 90.09, "gamma": 86.66}, "sites": [["Li", "2i", 0.0281, 0.4792, 0.3554], ["Li", "2i", 0.4334, 0.7905, 0.5311], ["Li", "2i", 0.4811, 0.6531, 0.1252], ["Cu", "1a", 0, 0, 0], ["B", "2i", 0.1254, 0.1491, 0.6849], ["B", "2i", 0.3827, 0.7791, 0.7888], ["O", "2i", 0.0282, 0.2024, 0.8156], ["O", "2i", 0.0548, 0.2808, 0.5544], ["O", "2i", 0.3259, 0.9599, 0.6758], ["O", "2i", 0.3412, 0.7895, 0.9314], ["O", "2i", 0.4725, 0.6078, 0.733]], "relaxed_in": "r²SCAN+U (U = 3 eV on Cu)", "starting_structure": "a calculated one from the Materials Project"}, "values": {"magnetic_order": "ferromagnetic", "kind_of_order_is_decided_in_this_method": false, "net_moment_μB_per_formula_unit": 1.0, "magnetisation_T": 0.059, "site_moments_μB": {"Cu": 0.71, "O1": 0.05, "O4": 0.05}, "list_of_orders": [{"order": "spins opposed in all of the Cu–Cu pairs at 3.28 Å, none at 6.67 Å and all at 9.25 Å", "energy_meV_per_magnetic_atom": -0.4}, {"order": "spins opposed in all of the Cu–Cu pairs at 3.28 Å, none at 6.67 Å and none at 9.25 Å", "energy_meV_per_magnetic_atom": -0.4}, {"order": "spins opposed in all of the Cu–Cu pairs at 3.28 Å, all at 6.67 Å and all at 9.25 Å", "energy_meV_per_magnetic_atom": -0.4}, {"order": "spins opposed in all of the Cu–Cu pairs at 3.28 Å, all at 6.67 Å and none at 9.25 Å", "energy_meV_per_magnetic_atom": -0.4}, {"order": "parallel spins", "energy_meV_per_magnetic_atom": 0}]}, "ground_state": {"method": "r²SCAN+U", "program": "dft", "energy_above_hull_meV_per_atom": 6}, "notes_on_the_results": {"notes": ["By their coarse meshes of k-points, the list's energies can be several meV off.", "The lowest orders that were compared lie within 1 meV per magnetic atom of each other, so in this method the crystal would order only below about 10 K, if at all, unless other pairs of spins couple more strongly.", "The magnetic order is undecided, since the lowest states are too close to rank with confidence. One of them has opposed spins and no net moment, and the values are for another.", "No state is clearly lower than this one, of those found from ten collinear starts. The list's distances and energies, per Cu, are from rougher runs with fewer k-points, on the structure relaxed from parallel spins. With the full k-points, and relaxed only where that promised a gain, the best other state lies 0.4 meV per Cu lower. That is so slight that parallel spins are shown by convention. The gap depends on the order: in r²SCAN+U and on the same k-points, another state, with opposed spins and no net moment, has a gap that is 0.06 eV wider. In the rougher runs, an opposed order at −0.1 meV per Cu has a gap in r²SCAN+U that is 0.11 eV wider than parallel spins'. The list leaves out further states, from −0.2 up.", "The electrons with a U may settle in several states, and this is the lowest that a search found in this cell."]}}